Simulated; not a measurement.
{"formula": "RhPtGa2", "space_group": "P4/mmm", "property": "Bader charges", "method": {"name": "r²SCAN, with Bader's analysis of the density", "program": "our DFT code", "known_error": "In our tests on over 100 crystals, our DFT code's and VASP's mean charges of an element differed by 0.01 e in the median, and by about 0.3 e at most, in perchlorates, where our DFT code's match a calculation with all the electrons."}, "notes": ["A Bader charge is not an oxidation state: in a salt it's usually smaller, and in an alloy it also counts how the atoms share the space.", "Our own script averages the atoms' charges, and gives any maximum of the density on a bond between two like atoms of a non-metal or metalloid to those atoms.", "Electrons between the atoms, as in an electride, count as an atom's unless the density has a maximum there.", "The values leave out spin–orbit coupling."], "values": {"mean_charges_e": {"Rh": -0.5, "Pt": -0.95, "Ga": 0.73}, "mean_basin_volumes_Å3": {"Rh": 16.1, "Pt": 18.6, "Ga": 11.0}}, "structure": {"cell": {"a": 4.049, "c": 3.459}, "sites": [["Rh", "1a", 0, 0, 0], ["Pt", "1c", 0.5, 0.5, 0], ["Ga", "2e", 0, 0.5, 0.5]], "relaxed_in": "r²SCAN", "starting_structure": "a calculated one from the Alexandria database"}, "ground_state": {"method": "r²SCAN", "program": "our DFT code", "energy_above_hull_meV_per_atom": 91, "magnetic_order": "none"}, "repeats": [{"of": "Bader's analysis", "report": ["The program critic2 divided VASP's r²SCAN density of our DFT code's structure among the atoms by Bader's method.", "Bader charges, in e, as each element's mean: Rh −0.50, Pt −0.95 and Ga +0.72."]}], "run_times": {"this_property": ["Our DFT code, r²SCAN single point with Bader charges (4 atoms, 3,718 k-points): 13 s on 4 vCPUs (AMD EPYC)."]}}